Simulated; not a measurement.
{"formula": "Ni6CuZn2", "space_group": "C2/m", "property": "magnetic moments under pressure", "method": {"name": "r²SCAN, from cells of slightly less and more volume with the shape and atoms relaxed, at 0 K", "program": "dft", "known_error": "In our tests of r²SCAN on three strongly magnetic metals, the net moment's fall with pressure was within 12% of the measured one in two of them, but three times too small in YFe₂, and in 29 crystals whose d ln m/d ln V was 1 or more, another meta-GGA found no magnetic order in half, and typically differed by a factor of two in the rest."}, "notes": ["The remaining notes are on the crystal's structure and ground state.", "r²SCAN can give a metal moments that are too large, or that the real one lacks, and can choose the wrong order."], "caution": "The crystal's structure or ground state is in some doubt; see the notes after the results.", "values": {"log_moment_slope_with_log_volume": 1.87, "hydrostatic_bulk_modulus_GPa": 189}, "structure": {"cell": {"a": 7.813, "b": 3.564, "c": 7.468, "beta": 107.31}, "sites": [["Ni", "4i", 0.0029, 0, 0.3389], ["Ni", "4i", 0.3352, 0, 0.1141], ["Ni", "4i", 0.3378, 0, 0.4466], ["Cu", "2a", 0, 0, 0], ["Zn", "4i", 0.3301, 0, 0.777]], "relaxed_in": "r²SCAN", "starting_structure": "a calculated one from the Alexandria database"}, "ground_state": {"method": "r²SCAN", "program": "dft", "energy_above_hull_meV_per_atom": 28, "magnetic_order": "ferromagnetic", "kind_of_order_is_decided_in_this_method": false}, "notes_on_the_results": {"notes": ["With 2% less and more volume (steps of 0.02 in ln V), and the shape and atoms relaxed, in the same magnetic order, the pressure changes by +3.97 and −3.59 GPa, which is a bulk modulus of 189 GPa. Each 1% of volume changes a by 0.34%, b by 0.32% and c by 0.34%, and the angles too.", "The integral of the spin density's size, which is 0.29 μB per atom, changes by −3.57% when squeezed and by +3.90% when stretched, so d ln m/d ln V is 1.87. The net moment changes by −0.060 and +0.067 μB per formula unit.", "The remaining notes are on the crystal's structure and ground state.", "The magnetic order is undecided, since the lowest states are too close to rank with confidence."]}, "run_times": {"this_property": ["r²SCAN relaxation in a fixed cell, 9 runs (9 atoms, 960 k-points, spin-polarised): from 26 s to 77 s (both of those: 2 steps) on 16 vCPUs, summing to 6.8 min."]}}